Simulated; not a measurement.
{"formula": "LiPaIr", "space_group": "P4/nmm", "property": "optical response and colour of a metal", "method": {"name": "r²SCAN", "program": "dft", "known_error": "In our tests on 21 metals, its reflectance near 633 nm missed the measured one by 4 percentage points in the median, but by 19 to 28 in copper, TiN and AuAl₂, and in an earlier test by 38 in VN."}, "notes": ["The spectrum is that of independent particles, without local fields or spin–orbit coupling. The free electrons' damping isn't calculated, but taken as 0.1 eV. The transitions between bands are smeared by 0.1 eV, and their lifetimes, which would smooth peaks and dips, are left out.", "A reflectance is a flat surface's at normal incidence, and the colour is that of its mirror reflection in daylight. They and ε are means over polarisations. The film is free-standing and has that mean ε, and the sunlight is AM1.5G. The sphere is far smaller than the wavelength, and a value for a range is a mean over photon energy. The dip is the lowest clear local minimum from 390 to 750 nm, and its place is only rough.", "Correlation, which makes the electrons of a narrow f band heavier, is left out, so the real plasma energies are probably lower. r²SCAN misplaces the f levels of Pa, so the transitions from or to them are unreliable.", "The lowest plasmon is taken as the first energy at which ε₁ rises through zero with an ε₂ under 2, or under 5 if that zero is sharp. The strongest peak of energy loss can lie far higher. Over 8 eV ε₁ often grazes zero, so the plasmon can be many eV wide, and another zero could have counted. Its energy hasn't been tested against measurement.", "The remaining notes are on the crystal's structure and ground state.", "Few compounds of Pa have been made, so a missing competing phase is likelier than usual.", "DFT can miss strong correlation in the 5f bands of protactinium, so the real states at the Fermi level may be quite different."], "values": {"unscreened_plasma_energy_of_free_electrons_eV": 4.01, "least_unscreened_plasma_energy_over_polarisations_eV": 1.12, "polarisation_of_plasmon_and_onset": "across c", "lowest_plasmon_eV": 15.21, "interband_onset_eV": null, "reflectance_percent": {"450 nm": 44, "550 nm": 44, "633 nm": 43, "650 nm": 43}, "permittivity_at_633_nm": {"ε1": 7.9, "ε2": 13}, "dip_in_reflectance": {"wavelength_nm": 580, "reflectance_percent": 42}, "interband_ε2": {"0.5 eV": 1.4, "0.75 eV": 19, "1 eV": 26, "1.25 eV": 22, "1.5 eV": 25, "2 eV": 13, "3 eV": 20, "5 eV": 14}, "colour_CIELAB": {"L*": 72, "a*": -3, "b*": -1, "C*": 3}, "sunlight_absorbed_by_an_opaque_piece_percent": 50, "daylight_through_a_10_nm_film_percent": 28, "width_of_hyperbolic_range_eV": 0.32, "absorption_of_a_small_sphere_in_water_um2_per_um3": {"400 to 700 nm": 10, "700 to 1350 nm": 5.0}, "mean_interband_ε2_from_800_to_2500_nm": 20}, "structure": {"origin_choice": 2, "cell": {"a": 3.853, "c": 7.804}, "sites": [["Li", "2a", 0.75, 0.25, 0], ["Pa", "2c", 0.25, 0.25, 0.327], ["Ir", "2c", 0.25, 0.25, 0.7126]], "relaxed_in": "r²SCAN", "starting_structure": "a guess, made by putting other elements into another crystal's structure, and relaxing or resizing it with learned potentials"}, "ground_state": {"method": "r²SCAN", "program": "dft", "energy_above_hull_meV_per_atom": 0, "magnetic_order": "none"}, "notes_on_the_results": {"notes": ["The free electrons' plasma energy is 4.01 eV (4.8 across c and 1.1 along c). The plasmon is given for light polarised across c, where the crystal conducts best. That polarisation's ε₁ first rises through zero at 0.74 eV, but with an ε₂ of 22 that is too damped to count as a plasmon. The lowest zero that is sharp, or has little loss, is the plasmon at 15.21 eV.", "Up to 8 eV, the mean ε₂ of the transitions between bands has local peaks of 26 at 1.0 eV, 25 at 3.2 eV and 24 at 3.9 eV. For light polarised across c, the ε₂ of the transitions between bands is already over 1 at 0.3 eV, the lowest energy that is looked at, so no onset is given. A clear window, in which it stays under 1 just above the plasmon, is looked for only where the plasmon lies under 5 eV.", "At 633 nm, depending on the polarisation, it reflects 42% across c and 45% along c, a contrast of 3 points.", "Between 0.5 and 5 eV, a small sphere of it in water absorbs with its most prominent peak at 2.65 eV, where its cross-section for each volume is 13 μm² per μm³ and ε is 2.0 + 9.0i for the polarisation that absorbs most. By 5 eV that cross-section has risen further, to 43. The sphere's plasmon needs ε₁ near −3.5 and a small ε₂.", "From 0.3 eV, the lowest energy that is looked at, to 0.62 eV the crystal is hyperbolic: ε₁ is negative for one polarisation and positive for another, and in both larger in size than ε₂. The loss matters least at 0.43 eV, where ε is −88 + 29i across c and 25 + 1.7i along c. Its upper end is set by the negative ε₁, and just beyond it ε is −15 + 17i across c."]}, "run_times": {"this_property": ["r²SCAN single point with independent-particle optics (6 atoms, 512 k-points, 103 bands, k·p interpolation between the k-points): 39 s on 4 vCPUs (AMD EPYC)."]}}